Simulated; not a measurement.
{"formula": "Ba3W2O9", "space_group": "R-3c", "property": "vacancy", "of": {"defect": "W vacancy", "charge": 0}, "method": {"name": "r²SCAN supercell, relaxed in a fixed cell", "program": "dft", "known_error": "In 25 pure metals the vacancy's energy was 0.3 eV from the measured one on average and up to 1.1 eV off, and five vacancies other than O's in compounds with a gap were 0.2 to 1.1 eV too low; no alloy or metallic compound was checked, and of magnetic compounds only two oxides, whose O vacancies were 0.3 and 0.9 eV too high."}, "notes": ["It is in a supercell of 84 atoms that repeats every 10.2 Å.", "In the compound the chemical potential of W is at most its element's, and wherever it is lower, the vacancy costs less by as much.", "Only the neutral defect was calculated, though in a crystal with a gap a charged one may cost less.", "The values leave out spin–orbit coupling.", "The remaining notes are on the crystal's structure and ground state.", "In a wide-gap oxide of Ti, V, Nb, Ta, Mo or W, the gap in r²SCAN is typically 0 to 15% below the measured edge of absorption, by our tests."], "caution": "Some of these results are doubtful; see the notes after them.", "structure": {"cell": {"a": 10.158, "c": 13.996}, "sites": [["Ba", "18e", 0.3291, 0, 0.25], ["W", "12c", 0, 0, 0.145], ["O", "18e", 0.8549, 0, 0.25], ["O", "36f", -0.0014, 0.1604, 0.0897]], "relaxed_in": "r²SCAN", "starting_structure": "a measured one from the Crystallography Open Database"}, "values": {"formation_energy_with_its_atom_put_in_its_element_eV": 12.69, "element_as": "bcc W (space group Im-3m)", "change_of_net_moment_muB": 0.0}, "ground_state": {"method": "r²SCAN", "program": "dft", "energy_above_hull_meV_per_atom": 0, "magnetic_order": "none"}, "notes_on_the_results": {"notes": ["With no atom moved, it would take 21.95 eV in a run without spin, and perhaps far less with spin.", "Relaxing moves the nearest atoms: 6 O by between 0.62 Å inwards and 0.24 Å outwards. That counts only the distance from the site, and the whole move is up to 1.91 Å. The distances that shorten by 0.4 Å or more, to under 3.6 Å, are 1 O–O from 2.83 to 1.34 Å, 1 O–O from 2.73 to 1.37 Å, 1 Ba–O from 5.05 to 3.31 Å, 1 O–W from 3.67 to 2.94 Å, 1 O–O from 2.83 to 1.72 Å, 1 O–W from 4.06 to 3.15 Å and 3 more, which may include new bonds.", "The crystal's gap in r²SCAN is 3.93 eV, and the vacancy leaves 2.0 electrons in it, about 0.3 eV above the valence band, and 2.0 electrons in it, about 1.1 eV above the valence band, and 2.0 empty states in it, about 3.0 eV above the valence band. Further filled levels lie up to about 0.3 eV above the valence band.", "A learned potential (PET-OMat) gave DFT its first guess. It also pushed the atoms around this vacancy to look for other minima, and the lowest that it reached in that way led DFT to the form that counts. Such a search can miss a still lower one. Six further starting structures for DFT had a new bond or two between the vacancy's anions. Those gave no clearly lower form. Also relaxed: the same site from a starting structure with bonded anions, 0.20 eV higher (its largest move is O's 1.66 Å, its shortest new contact is O–O at 1.35 Å and its highest filled level lies about 0.9 eV above the valence band); the same site from a starting structure with bonded anions, 0.42 eV higher (its largest move is O's 1.65 Å, its shortest new contact is O–O at 1.36 Å and its highest filled level lies about 0.8 eV above the valence band); the same site from a starting structure with bonded anions, 0.72 eV higher (its largest move is O's 0.77 Å, its shortest new contact is O–O at 1.39 Å and its highest filled level lies about 1.1 eV above the valence band); the same site from a starting structure with bonded anions, 0.77 eV higher; the same site from the undistorted crystal, 2.44 eV higher; the same site from a starting structure with bonded anions, 3.03 eV higher."]}, "run_times": {"this_property": ["The learned potential PET-OMat, relaxations of a supercell with a vacancy (83 atoms, 1 defect position): 2.1 min on 16 vCPUs (Intel Xeon).", "r²SCAN relaxation in a fixed cell, 10 runs (9 k-points): from 63 s (84 atoms, 7 steps) to 4.2 min (83 atoms, 21 steps) on 16 vCPUs (AMD EPYC), summing to 26 min.", "r²SCAN single point, 18 runs (83 atoms): from 30 s (9 k-points) to 2.5 min (9 k-points, spin-polarised) on 16 vCPUs (AMD EPYC), summing to 21 min.", "r²SCAN single point, 2 runs (28 atoms): 12 s (27 k-points) and 19 s (54 k-points) on 4 vCPUs (AMD EPYC).", "Together these used 13 vCPU-hours.", "Its runs, timed or not, include those on the perfect crystal, but not any shared ones behind its element's energy."]}}